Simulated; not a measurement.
{"pair": "Sc–Au", "atomic_numbers": [21, 79], "series": ["Short-range repulsion between Sc and another atom", "Short-range repulsion between Au and another atom"], "about": "The energy of two neutral atoms as they're pushed together, over that of the separate atoms in the same method. It sets how an ion scatters and slows in plasma etching, sputtering and implantation. Each value is that of the lowest electronic state found with the nuclei at rest. A real collision can be too fast to stay in that state, and can eject electrons, and in a solid the neighbours change the last few eV.", "method": "All-electron calculations in PySCF, spin-unrestricted, with scalar relativity (spin-free X2C), Gaussian nuclei, density fitting and no spin–orbit coupling. The basis is Dyall's uncontracted all-electron triple-zeta one, to which we added even-tempered diffuse functions, and d and f functions in its gaps. It has no counterpoise correction. Of the functionals, r²SCAN is the main one, and only ωB97M-V has a term for dispersion.", "search": "At each distance r²SCAN searched the spins and the numbers of filled σ, π, δ and φ orbitals, in the like double-zeta basis, with real orbitals and the symmetry C2v. It moved one electron at a time, tried the neighbouring distances' configurations and orbitals, and tried opposite spins on the two atoms. The other methods ranked up to twelve of its configurations within 2 eV of its lowest, in that basis. Its own lowest few and each of theirs were then run in the triple-zeta basis, where each method gives its lowest. They all start from r²SCAN's orbitals, so they can miss a state that it puts higher or lacks, as where Hartree–Fock would part the two spins further, or slide into another of the same symmetry. No solution's stability was tested, so one may be a saddle point, and too high. For each free atom, up to eight within 2 eV were run in every method. A d-block atom was also run from every high-spin filling of its s and d orbitals, and of their hybrids. Under about 100 eV, Hartree–Fock then made a like search of its own for the pair, and gives the lower of its two results. MP2 and CCSD(T) weren't run on that search's states.", "correlated_methods": "CCSD(T) is unrestricted MP2 in the triple-zeta basis, plus the difference between CCSD(T) and MP2 in the double-zeta one, without its highest empty orbitals. For the pair it's the lowest over the configurations that are lowest in r²SCAN, ωB97M-V or MP2. A run with an amplitude over 0.6 has broken down, and isn't counted, for the pair or for an atom. CCSD(T) also needs the same Hartree–Fock determinant in both bases. So under 100 eV it isn't given where a jump in the difference between their MP2 correlation energies suggests otherwise, as at about 0.2% of points. MP2 and CCSD(T) correlate the outer 20 of the 100 electrons, and are given only at distances where a gap still lies between those and the rest. In MP2 tests of four heavy pairs that freeze shallow shells, that raised the repulsion by up to 4% at 20 to 110 eV, and by up to 16% at a few eV.", "formulas": "ZBL, Kr–C and Molière aren't calculations of this pair. They're the general screened Coulomb formulas that simulators of sputtering and implantation use, with the last two on Firsov's screening length, as in SDTrimSP's manual (Mutzke et al., report IPP 2019-02).", "numerical_checks": "A sample of 89 pairs was searched again, about twice as widely. Atoms with open d shells are the hardest to search, and there is one such atom in 39 of those pairs, and two in 14. Of the sample's 1845 distances, the second search was over 0.05 eV lower at 5 (at worst by 0.08 eV, for Mg–La at 2.2 Å, or 4% of its energy of 2.11 eV), and the first at 4 (at worst by 0.12 eV, for Br–Zr at 2 Å, or 7.1% of its energy of -1.67 eV). At 24 test geometries of 12 pairs, a much finer grid, exact integrals on the same density, and dropping fewer nearly dependent functions each moved r²SCAN's repulsion by at most 0.004 eV, and at most 0.7%.", "lab_check": "This sort of pair hasn't been checked against measurements, which we have only for pairs of noble gases. Pairs of noble gases missed our check against 26 curves of 14 pairs, which were fitted to the scattering of fast beams between 1954 and 1974, and mostly come from one review (Leonas, Sov. Phys. Usp. 15, 266 (1973)). At the middles of those curves, from 0.4 to 78 eV, r²SCAN's closest approach is off by a mean 5.4% (the mark was 5%, the signed mean is +3.7% and the worst 13%), CCSD(T)'s by 5.4% and the ZBL formula's by 9.7%. In its changes between pairs, of a mean 0.61 Å, r²SCAN is off by 21% (the mark was a third), with the right sign in 219 of the 222 over 0.1 Å.", "free_atoms_in_r²SCAN": {"Sc": {"spin": 1, "highest_filled_level_eV": -3.69}, "Au": {"spin": 1, "highest_filled_level_eV": -6.33}}, "energies_eV": [{"distance_Å": 0.3, "r²SCAN": 9374.1, "LDA": 9354.0, "PBE0": 9370.0, "ωB97M-V": 9374.3, "Hartree–Fock": 9382.8, "ZBL": 10091.4, "Kr–C": 9326.3, "Molière": 9958.4}, {"distance_Å": 0.35, "r²SCAN": 6286.2, "LDA": 6268.3, "PBE0": 6282.9, "ωB97M-V": 6286.8, "Hartree–Fock": 6296.5, "ZBL": 6756.7, "Kr–C": 6216.6, "Molière": 6951.2}, {"distance_Å": 0.4, "r²SCAN": 4319.8, "LDA": 4305.0, "PBE0": 4317.6, "ωB97M-V": 4320.7, "Hartree–Fock": 4329.7, "ZBL": 4682.6, "Kr–C": 4279.8, "Molière": 5002.1}, {"distance_Å": 0.45, "r²SCAN": 3044.7, "LDA": 3032.3, "PBE0": 3043.4, "ωB97M-V": 3046.0, "Hartree–Fock": 3052.6, "ZBL": 3335.8, "Kr–C": 3024.4, "Molière": 3678.3}, {"distance_Å": 0.5, "r²SCAN": 2205.4, "LDA": 2195.5, "PBE0": 2204.4, "ωB97M-V": 2207.0, "Hartree–Fock": 2212.0, "ZBL": 2430.3, "Kr–C": 2183.9, "Molière": 2748.2}, {"distance_Å": 0.6, "r²SCAN": 1232.8, "LDA": 1225.1, "PBE0": 1232.5, "ωB97M-V": 1234.6, "Hartree–Fock": 1239.4, "ZBL": 1359.2, "Kr–C": 1199.4, "Molière": 1586.6}, {"distance_Å": 0.7, "r²SCAN": 706.8, "LDA": 700.6, "PBE0": 706.5, "ωB97M-V": 708.0, "Hartree–Fock": 712.4, "ZBL": 801.2, "Kr–C": 694.6, "Molière": 944.9}, {"distance_Å": 0.8, "r²SCAN": 413.1, "LDA": 408.5, "PBE0": 413.1, "ωB97M-V": 414.4, "Hartree–Fock": 417.9, "ZBL": 491.1, "Kr–C": 418.1, "Molière": 575.1}, {"distance_Å": 0.9, "r²SCAN": 249.3, "LDA": 245.8, "PBE0": 249.5, "ωB97M-V": 250.6, "Hartree–Fock": 253.9, "ZBL": 310.3, "Kr–C": 258.9, "Molière": 355.7}, {"distance_Å": 1.0, "r²SCAN": 154.4, "LDA": 151.6, "PBE0": 154.9, "ωB97M-V": 155.8, "Hartree–Fock": 159.1, "MP2": 155.4, "CCSD(T)": 156.8, "ZBL": 201.2, "Kr–C": 163.7, "Molière": 222.8}, {"distance_Å": 1.1, "r²SCAN": 97.11, "LDA": 94.66, "PBE0": 97.65, "ωB97M-V": 98.56, "Hartree–Fock": 101.9, "MP2": 97.88, "CCSD(T)": 99.32, "ZBL": 133.3, "Kr–C": 105.2, "Molière": 140.9}, {"distance_Å": 1.2, "r²SCAN": 61.4, "LDA": 59.24, "PBE0": 62.03, "ωB97M-V": 62.88, "Hartree–Fock": 66.24, "MP2": 61.95, "CCSD(T)": 63.46, "ZBL": 90.09, "Kr–C": 68.42, "Molière": 89.9}, {"distance_Å": 1.3, "r²SCAN": 38.84, "LDA": 36.91, "PBE0": 39.56, "ωB97M-V": 40.34, "Hartree–Fock": 43.7, "MP2": 39.19, "CCSD(T)": 40.74, "ZBL": 61.97, "Kr–C": 44.92, "Molière": 57.75}, {"distance_Å": 1.4, "r²SCAN": 24.48, "LDA": 22.64, "PBE0": 25.24, "ωB97M-V": 26.01, "Hartree–Fock": 29.16, "MP2": 24.69, "CCSD(T)": 26.17, "ZBL": 43.33, "Kr–C": 29.72, "Molière": 37.32}, {"distance_Å": 1.5, "r²SCAN": 15.0, "LDA": 13.35, "PBE0": 15.82, "ωB97M-V": 16.55, "Hartree–Fock": 19.61, "MP2": 15.13, "CCSD(T)": 16.56, "ZBL": 30.75, "Kr–C": 19.78, "Molière": 24.24}, {"distance_Å": 1.6, "r²SCAN": 8.85, "LDA": 7.352, "PBE0": 9.686, "ωB97M-V": 10.39, "Hartree–Fock": 13.17, "MP2": 8.983, "CCSD(T)": 10.31, "ZBL": 22.12, "Kr–C": 13.24, "Molière": 15.81}, {"distance_Å": 1.8, "r²SCAN": 1.819, "LDA": 0.568, "PBE0": 2.624, "ωB97M-V": 3.262, "Hartree–Fock": 5.55, "MP2": 1.969, "CCSD(T)": 2.776, "ZBL": 11.86, "Kr–C": 6.001, "Molière": 6.808}, {"distance_Å": 2.0, "r²SCAN": -1.343, "LDA": -2.325, "PBE0": -0.597, "ωB97M-V": -0.012, "Hartree–Fock": 1.803, "MP2": -1.118, "CCSD(T)": -0.544, "ZBL": 6.615, "Kr–C": 2.757, "Molière": 2.967}, {"distance_Å": 2.2, "r²SCAN": -2.709, "LDA": -3.324, "PBE0": -2.032, "ωB97M-V": -1.46, "Hartree–Fock": -0.078, "MP2": -2.452, "CCSD(T)": -1.908, "ZBL": 3.804, "Kr–C": 1.28, "Molière": 1.306}], "closest_approach": {"about": "The turning point of a head-on collision with that energy in the centre-of-mass frame, by interpolating each method's energies.", "values": [{"energy_eV": 1, "distance_Å": {"r²SCAN": 1.839, "LDA": 1.78, "PBE0": 1.881, "ωB97M-V": 1.919, "Hartree–Fock": 2.052, "MP2": 1.847, "CCSD(T)": 1.886, "ZBL": 2.717, "Kr–C": 2.265, "Molière": 2.266}, "formulas'_errors_in_%_of_r²SCAN's_distance": {"ZBL": 47.8, "Kr–C": 23.2, "Molière": 23.2}, "of_the_methods_but_Hartree–Fock": {"spread_in_%_of_r²SCAN's_distance": 7.6, "against_ZBL": "all stop the atoms closer together"}}, {"energy_eV": 3, "distance_Å": {"r²SCAN": 1.753, "LDA": 1.708, "PBE0": 1.784, "ωB97M-V": 1.811, "Hartree–Fock": 1.926, "MP2": 1.758, "CCSD(T)": 1.791, "ZBL": 2.289, "Kr–C": 1.978, "Molière": 1.997}, "formulas'_errors_in_%_of_r²SCAN's_distance": {"ZBL": 30.6, "Kr–C": 12.9, "Molière": 14.0}, "of_the_methods_but_Hartree–Fock": {"spread_in_%_of_r²SCAN's_distance": 5.9, "against_ZBL": "all stop the atoms closer together"}}, {"energy_eV": 10, "distance_Å": {"r²SCAN": 1.578, "LDA": 1.551, "PBE0": 1.594, "ωB97M-V": 1.608, "Hartree–Fock": 1.667, "MP2": 1.581, "CCSD(T)": 1.606, "ZBL": 1.857, "Kr–C": 1.67, "Molière": 1.708}, "formulas'_errors_in_%_of_r²SCAN's_distance": {"ZBL": 17.7, "Kr–C": 5.9, "Molière": 8.3}, "of_the_methods_but_Hartree–Fock": {"spread_in_%_of_r²SCAN's_distance": 3.6, "against_ZBL": "all stop the atoms closer together"}}, {"energy_eV": 30, "distance_Å": {"r²SCAN": 1.356, "LDA": 1.343, "PBE0": 1.362, "ωB97M-V": 1.368, "Hartree–Fock": 1.393, "MP2": 1.358, "CCSD(T)": 1.369, "ZBL": 1.507, "Kr–C": 1.398, "Molière": 1.45}, "formulas'_errors_in_%_of_r²SCAN's_distance": {"ZBL": 11.1, "Kr–C": 3.1, "Molière": 6.9}, "of_the_methods_but_Hartree–Fock": {"spread_in_%_of_r²SCAN's_distance": 1.9, "against_ZBL": "all stop the atoms closer together"}}, {"energy_eV": 100, "distance_Å": {"r²SCAN": 1.094, "LDA": 1.088, "PBE0": 1.095, "ωB97M-V": 1.097, "Hartree–Fock": 1.104, "MP2": 1.095, "CCSD(T)": 1.098, "ZBL": 1.173, "Kr–C": 1.112, "Molière": 1.176}, "formulas'_errors_in_%_of_r²SCAN's_distance": {"ZBL": 7.2, "Kr–C": 1.6, "Molière": 7.5}, "of_the_methods_but_Hartree–Fock": {"spread_in_%_of_r²SCAN's_distance": 0.9, "against_ZBL": "all stop the atoms closer together"}}, {"energy_eV": 300, "distance_Å": {"r²SCAN": 0.863, "LDA": 0.86, "PBE0": 0.863, "ωB97M-V": 0.864, "Hartree–Fock": 0.866, "ZBL": 0.908, "Kr–C": 0.869, "Molière": 0.936}, "formulas'_errors_in_%_of_r²SCAN's_distance": {"ZBL": 5.2, "Kr–C": 0.7, "Molière": 8.5}, "of_the_methods_but_Hartree–Fock": {"spread_in_%_of_r²SCAN's_distance": 0.4, "against_ZBL": "all stop the atoms closer together"}}, {"energy_eV": 1000, "distance_Å": {"r²SCAN": 0.637, "LDA": 0.636, "PBE0": 0.637, "ωB97M-V": 0.637, "Hartree–Fock": 0.638, "ZBL": 0.657, "Kr–C": 0.632, "Molière": 0.689}, "formulas'_errors_in_%_of_r²SCAN's_distance": {"ZBL": 3.1, "Kr–C": -0.8, "Molière": 8.1}, "of_the_methods_but_Hartree–Fock": {"spread_in_%_of_r²SCAN's_distance": 0.2, "against_ZBL": "all stop the atoms closer together"}}, {"energy_eV": 3000, "distance_Å": {"r²SCAN": 0.4522, "LDA": 0.4516, "PBE0": 0.4521, "ωB97M-V": 0.4523, "Hartree–Fock": 0.4526, "ZBL": 0.4664, "Kr–C": 0.4512, "Molière": 0.4847}, "formulas'_errors_in_%_of_r²SCAN's_distance": {"ZBL": 3.1, "Kr–C": -0.2, "Molière": 7.2}, "of_the_methods_but_Hartree–Fock": {"spread_in_%_of_r²SCAN's_distance": 0.1, "against_ZBL": "all stop the atoms closer together"}}]}, "momentum_transfer_cross_section": {"about": "The classical scattering integral of 1 − cos θ over the impact area, at that energy in the centre-of-mass frame, by our own quadrature. A calculated curve counts only where it's positive, so the pair's attraction is left out. The nuclear stopping is the energy that the moving atom loses to one at rest, integrated over the impact area, and so is that area times half its loss in a head-on collision. It's for the elements' mean masses, and leaves out electronic stopping.", "values": [{"energy_eV": 100, "area_Å²": {"r²SCAN": 4.33, "LDA": 4.28, "PBE0": 4.34, "ωB97M-V": 4.36, "Hartree–Fock": 4.44, "MP2": 4.34, "CCSD(T)": 4.38, "ZBL": 5.02, "Kr–C": 4.47, "Molière": 4.93}, "formulas'_errors_in_%_of_r²SCAN's_area": {"ZBL": 15.9, "Kr–C": 3.1, "Molière": 13.8}, "nuclear_stopping": {"Sc on Au": {"energy_in_the_laboratory_eV": 123, "eV_Å²": {"r²SCAN": 161.0, "ZBL": 187.0}}, "Au on Sc": {"energy_in_the_laboratory_eV": 538, "eV_Å²": {"r²SCAN": 705.0, "ZBL": 818.0}}}}, {"energy_eV": 300, "area_Å²": {"r²SCAN": 2.76, "LDA": 2.74, "PBE0": 2.76, "ωB97M-V": 2.77, "Hartree–Fock": 2.78, "ZBL": 3.08, "Kr–C": 2.81, "Molière": 3.22}, "formulas'_errors_in_%_of_r²SCAN's_area": {"ZBL": 11.4, "Kr–C": 1.8, "Molière": 16.6}, "nuclear_stopping": {"Sc on Au": {"energy_in_the_laboratory_eV": 368, "eV_Å²": {"r²SCAN": 308.0, "ZBL": 343.0}}, "Au on Sc": {"energy_in_the_laboratory_eV": 1614, "eV_Å²": {"r²SCAN": 1350.0, "ZBL": 1500.0}}}}, {"energy_eV": 1000, "area_Å²": {"r²SCAN": 1.56, "LDA": 1.55, "PBE0": 1.56, "ωB97M-V": 1.56, "Hartree–Fock": 1.56, "ZBL": 1.67, "Kr–C": 1.55, "Molière": 1.83}, "formulas'_errors_in_%_of_r²SCAN's_area": {"ZBL": 7.4, "Kr–C": -0.7, "Molière": 17.4}, "nuclear_stopping": {"Sc on Au": {"energy_in_the_laboratory_eV": 1228, "eV_Å²": {"r²SCAN": 578.0, "ZBL": 621.0}}, "Au on Sc": {"energy_in_the_laboratory_eV": 5381, "eV_Å²": {"r²SCAN": 2530.0, "ZBL": 2720.0}}}}, {"energy_eV": 3000, "area_Å²": {"r²SCAN": 0.828, "LDA": 0.826, "PBE0": 0.828, "ωB97M-V": 0.829, "Hartree–Fock": 0.83, "ZBL": 0.878, "Kr–C": 0.819, "Molière": 0.964}, "formulas'_errors_in_%_of_r²SCAN's_area": {"ZBL": 6.0, "Kr–C": -1.1, "Molière": 16.4}, "nuclear_stopping": {"Sc on Au": {"energy_in_the_laboratory_eV": 3685, "eV_Å²": {"r²SCAN": 924.0, "ZBL": 979.0}}, "Au on Sc": {"energy_in_the_laboratory_eV": 16144, "eV_Å²": {"r²SCAN": 4050.0, "ZBL": 4290.0}}}}]}, "electronic_states": {"about": "In r²SCAN. The screening is the energy as a share of the bare nuclei's repulsion. The spin is the excess of electrons with one spin over those with the other, or 2S. Where S² is well over S(S + 1), the determinant mixes several spin states, and its spin needn't be the true ground state's. Other methods' spins are given where their lowest configuration's differs. A dipole is positive if the second atom's end is. The next configuration's energy is over the lowest's, and is given only where one that was run lies within 1 eV. It has to differ in its numbers of σ, π, δ or φ electrons, or of doubly filled orbitals.", "values": [{"distance_Å": 0.3, "screening": 0.118, "electrons": "35 σ, 42 π, 19 δ, 4 φ", "spin": 4, "S²": 6.01, "highest_filled_level_eV": -4.42, "dipole_D": 0.0, "spin_in_other_methods": {"LDA": 2, "PBE0": 0, "ωB97M-V": 0, "Hartree–Fock": 0}, "next_configuration_eV": 0.11, "starts_tried": 20}, {"distance_Å": 0.35, "screening": 0.0921, "electrons": "36 σ, 40 π, 20 δ, 4 φ", "spin": 0, "S²": 0.0, "highest_filled_level_eV": -4.94, "dipole_D": 2.27, "next_configuration_eV": 0.99, "starts_tried": 14}, {"distance_Å": 0.4, "screening": 0.0723, "electrons": "36 σ, 40 π, 20 δ, 4 φ", "spin": 0, "S²": 0.0, "highest_filled_level_eV": -4.77, "dipole_D": 0.26, "starts_tried": 12}, {"distance_Å": 0.45, "screening": 0.0574, "electrons": "36 σ, 40 π, 20 δ, 4 φ", "spin": 0, "S²": 0.0, "highest_filled_level_eV": -1.79, "dipole_D": -2.94, "spin_in_other_methods": {"Hartree–Fock": 4}, "next_configuration_eV": 0.19, "starts_tried": 23}, {"distance_Å": 0.5, "screening": 0.0462, "electrons": "36 σ, 42 π, 18 δ, 4 φ", "spin": 4, "S²": 6.01, "highest_filled_level_eV": -3.12, "dipole_D": -1.79, "next_configuration_eV": 0.54, "starts_tried": 20}, {"distance_Å": 0.6, "screening": 0.031, "electrons": "37 σ, 42 π, 17 δ, 4 φ", "spin": 4, "S²": 6.0, "highest_filled_level_eV": -3.65, "dipole_D": -4.36, "next_configuration_eV": 0.26, "starts_tried": 20}, {"distance_Å": 0.7, "screening": 0.0207, "electrons": "38 σ, 42 π, 16 δ, 4 φ", "spin": 2, "S²": 2.02, "highest_filled_level_eV": -3.85, "dipole_D": -3.22, "next_configuration_eV": 0.98, "starts_tried": 18}, {"distance_Å": 0.8, "screening": 0.0138, "electrons": "38 σ, 42 π, 16 δ, 4 φ", "spin": 2, "S²": 2.02, "highest_filled_level_eV": -3.73, "dipole_D": -2.85, "starts_tried": 16}, {"distance_Å": 0.9, "screening": 0.00939, "electrons": "38 σ, 42 π, 16 δ, 4 φ", "spin": 2, "S²": 2.02, "highest_filled_level_eV": -3.81, "dipole_D": -3.23, "starts_tried": 14}, {"distance_Å": 1.0, "screening": 0.00646, "electrons": "38 σ, 42 π, 16 δ, 4 φ", "spin": 2, "S²": 2.02, "highest_filled_level_eV": -3.87, "dipole_D": -3.93, "starts_tried": 15}, {"distance_Å": 1.1, "screening": 0.00447, "electrons": "38 σ, 42 π, 16 δ, 4 φ", "spin": 2, "S²": 2.02, "highest_filled_level_eV": -3.85, "dipole_D": -4.64, "starts_tried": 15}, {"distance_Å": 1.2, "screening": 0.00308, "electrons": "38 σ, 42 π, 16 δ, 4 φ", "spin": 2, "S²": 2.02, "highest_filled_level_eV": -3.75, "dipole_D": -5.19, "next_configuration_eV": 0.8, "starts_tried": 16}, {"distance_Å": 1.3, "screening": 0.00211, "electrons": "38 σ, 42 π, 16 δ, 4 φ", "spin": 2, "S²": 2.01, "highest_filled_level_eV": -3.61, "dipole_D": -5.59, "next_configuration_eV": 0.36, "starts_tried": 17}, {"distance_Å": 1.4, "screening": 0.00143, "electrons": "39 σ, 41 π, 16 δ, 4 φ", "spin": 2, "S²": 2.01, "highest_filled_level_eV": -3.63, "dipole_D": -1.81, "next_configuration_eV": 0.04, "starts_tried": 20}, {"distance_Å": 1.5, "screening": 0.000942, "electrons": "39 σ, 41 π, 16 δ, 4 φ", "spin": 2, "S²": 2.01, "highest_filled_level_eV": -3.44, "dipole_D": -2.21, "next_configuration_eV": 0.26, "starts_tried": 19}, {"distance_Å": 1.6, "screening": 0.000593, "electrons": "39 σ, 41 π, 16 δ, 4 φ", "spin": 2, "S²": 2.01, "highest_filled_level_eV": -3.24, "dipole_D": -2.59, "next_configuration_eV": 0.02, "starts_tried": 19}, {"distance_Å": 1.8, "screening": 0.000137, "electrons": "39 σ, 40 π, 17 δ, 4 φ", "spin": 2, "S²": 2.0, "highest_filled_level_eV": -2.64, "dipole_D": -0.14, "spin_in_other_methods": {"LDA": 0, "ωB97M-V": 0, "MP2": 0, "CCSD(T)": 0}, "next_configuration_eV": 0.03, "starts_tried": 17}, {"distance_Å": 2.0, "screening": -0.000112, "electrons": "39 σ, 40 π, 17 δ, 4 φ", "spin": 2, "S²": 2.0, "highest_filled_level_eV": -2.86, "dipole_D": -0.7, "spin_in_other_methods": {"LDA": 0, "ωB97M-V": 0, "MP2": 0, "CCSD(T)": 0}, "next_configuration_eV": 0.04, "starts_tried": 17}, {"distance_Å": 2.2, "screening": -0.000249, "electrons": "39 σ, 40 π, 17 δ, 4 φ", "spin": 2, "S²": 2.0, "highest_filled_level_eV": -3.14, "dipole_D": -1.39, "spin_in_other_methods": {"MP2": 0, "CCSD(T)": 0}, "next_configuration_eV": 0.28, "starts_tried": 17}]}, "convergence_with_the_basis": [{"distance_Å": 0.45, "r²SCAN_eV": {"double_zeta": 3081.3, "triple_zeta": 3044.7, "quadruple_zeta": 3041.5}, "triple_over_quadruple_in_%": 0.1}, {"distance_Å": 0.9, "r²SCAN_eV": {"double_zeta": 256.9, "triple_zeta": 249.3, "quadruple_zeta": 248.0}, "triple_over_quadruple_in_%": 0.5}, {"distance_Å": 1.4, "r²SCAN_eV": {"double_zeta": 25.88, "triple_zeta": 24.48, "quadruple_zeta": 24.33}, "triple_over_quadruple_in_%": 0.6}, {"distance_Å": 1.8, "r²SCAN_eV": {"double_zeta": 2.1, "triple_zeta": 1.819, "quadruple_zeta": 1.789}, "triple_over_quadruple_in_%": 1.7}], "against_VASP": {"about": "How close VASP's PAW files can come. These are other runs than those above: r²SCAN without spin and with Fermi smearing of 0.3 eV, for the pair and its atoms, so that both codes treat spin and occupations alike. The values are free energies. VASP had its PBE-made files, a cubic box of 11 Å and the stated cutoff. Its error is against PySCF with all electrons, and includes those of its frozen cores, its overlapping spheres, its cutoff and its box, and that of PySCF's basis. The box's reached 3.5% in tests with Cs, at 3 eV. VASP's error is given as a percentage only where the all-electron repulsion is over 3 eV. A null is a run that didn't converge or finish, as VASP's may not where its spheres overlap far.", "values": [{"distance_Å": 1.0, "all_electrons_eV": 154.8, "VASP_eV": {"Sc and Au at 400 eV": 33.59, "Sc_sv and Au at 400 eV": 145.7, "Sc_sv_GW and Au_sv_GW at 900 eV": 179.0}, "error_in_%": {"Sc and Au at 400 eV": -78.3, "Sc_sv and Au at 400 eV": -5.9, "Sc_sv_GW and Au_sv_GW at 900 eV": 15.7}}, {"distance_Å": 1.1, "all_electrons_eV": 97.42, "VASP_eV": {"Sc and Au at 400 eV": 22.79, "Sc_sv and Au at 400 eV": 94.69, "Sc_sv_GW and Au_sv_GW at 900 eV": 110.6}, "error_in_%": {"Sc and Au at 400 eV": -76.6, "Sc_sv and Au at 400 eV": -2.8, "Sc_sv_GW and Au_sv_GW at 900 eV": 13.5}}, {"distance_Å": 1.2, "all_electrons_eV": 61.58, "VASP_eV": {"Sc and Au at 400 eV": 15.37, "Sc_sv and Au at 400 eV": 61.6, "Sc_sv_GW and Au_sv_GW at 900 eV": 68.56}, "error_in_%": {"Sc and Au at 400 eV": -75.0, "Sc_sv and Au at 400 eV": 0.0, "Sc_sv_GW and Au_sv_GW at 900 eV": 11.3}}, {"distance_Å": 1.3, "all_electrons_eV": 38.8, "VASP_eV": {"Sc and Au at 400 eV": 10.61, "Sc_sv and Au at 400 eV": 40.08, "Sc_sv_GW and Au_sv_GW at 900 eV": 42.18}, "error_in_%": {"Sc and Au at 400 eV": -72.7, "Sc_sv and Au at 400 eV": 3.3, "Sc_sv_GW and Au_sv_GW at 900 eV": 8.7}}, {"distance_Å": 1.4, "all_electrons_eV": 24.17, "VASP_eV": {"Sc and Au at 400 eV": 7.641, "Sc_sv and Au at 400 eV": 25.86, "Sc_sv_GW and Au_sv_GW at 900 eV": 25.56}, "error_in_%": {"Sc and Au at 400 eV": -68.4, "Sc_sv and Au at 400 eV": 7.0, "Sc_sv_GW and Au_sv_GW at 900 eV": 5.8}}, {"distance_Å": 1.5, "all_electrons_eV": 14.7, "VASP_eV": {"Sc and Au at 400 eV": 5.609, "Sc_sv and Au at 400 eV": 16.22, "Sc_sv_GW and Au_sv_GW at 900 eV": 15.18}, "error_in_%": {"Sc and Au at 400 eV": -61.8, "Sc_sv and Au at 400 eV": 10.3, "Sc_sv_GW and Au_sv_GW at 900 eV": 3.3}}, {"distance_Å": 1.6, "all_electrons_eV": 8.494, "VASP_eV": {"Sc and Au at 400 eV": 3.88, "Sc_sv and Au at 400 eV": 9.623, "Sc_sv_GW and Au_sv_GW at 900 eV": 8.658}, "error_in_%": {"Sc and Au at 400 eV": -54.3, "Sc_sv and Au at 400 eV": 13.3, "Sc_sv_GW and Au_sv_GW at 900 eV": 1.9}}, {"distance_Å": 1.8, "all_electrons_eV": 1.642, "VASP_eV": {"Sc and Au at 400 eV": 0.549, "Sc_sv and Au at 400 eV": 2.151, "Sc_sv_GW and Au_sv_GW at 900 eV": 1.677}}, {"distance_Å": 2.0, "all_electrons_eV": -1.4, "VASP_eV": {"Sc and Au at 400 eV": -1.754, "Sc_sv and Au at 400 eV": -1.204, "Sc_sv_GW and Au_sv_GW at 900 eV": -1.381}}, {"distance_Å": 2.2, "all_electrons_eV": -2.667, "VASP_eV": {"Sc and Au at 400 eV": -2.812, "Sc_sv and Au at 400 eV": -2.59, "Sc_sv_GW and Au_sv_GW at 900 eV": -2.644}}]}, "run_times": ["a free atom's levels in PySCF, in r²SCAN and then Hartree–Fock, to choose its frozen core, 2 runs (1 atoms): 15 to 28 s each on 16 vCPUs (AMD EPYC).", "all-electron runs of a free atom in PySCF: a search of its configurations in r²SCAN, and then LDA, PBE0, ωB97M-V, Hartree–Fock, MP2 and CCSD(T), 2 runs (1 atoms): 60 to 216 s each on 16 vCPUs (AMD EPYC).", "all-electron runs of the pair at each distance in PySCF: a search of its configurations in r²SCAN, and then LDA, PBE0, ωB97M-V, Hartree–Fock, MP2 and CCSD(T) (2 atoms): 7,919 s on 32 vCPUs (AMD EPYC).", "a search of the pair's configurations, in all-electron Hartree–Fock in PySCF (2 atoms): 5,232 s on 16 vCPUs (AMD EPYC).", "all-electron runs of a free atom in PySCF, from each high-spin filling of its s and d orbitals: r²SCAN, LDA, PBE0, ωB97M-V, Hartree–Fock, MP2 and CCSD(T), 2 runs (1 atoms): 57 to 109 s each on 16 vCPUs (AMD EPYC).", "all-electron r²SCAN single points without spin in PySCF, of the pair and its atoms (2 atoms): 321 s on 16 vCPUs (AMD EPYC)."]}